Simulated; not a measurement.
{"formula": "Pb2(VO)3(SeO3)5", "space_group": "Pnma", "property": "relaxed structure and ground state", "method": {"name": "LDA", "program": "dft", "in_general": "The crystal is relaxed with density functional theory in a plane-wave PAW code, using LDA, the local density approximation, with spin. DFT starts from a learned potential's guess (PET-MAD or PET-OMat) where that lies near the starting structure, and from the starting structure too where the guess goes far. A few collinear magnetic orders are tried wherever a moment survives, and the relaxation keeps the starting symmetry unless such an order lowers it. All this is at 0 K, for perfectly ordered crystals, without zero-point energy, spin–orbit coupling, a Hubbard U or long-range dispersion forces.", "caveats": ["Spin–orbit coupling, which is left out, may narrow or close this gap. In our tests on 186 insulators with lead, pooled over methods from PBE and r²SCAN to hybrids and G₀W₀, it took 0.3 eV off the gap in the median, and up to 1.4.", "Its PAW files were made for PBE, and in tests two programs' LDA formation energies typically differed by 0.01 eV per atom, and by 0.02 in oxides."]}, "values": {"volume_Å3_per_atom": 13.52, "density_g_per_cm3": 5.48, "formation_energy_eV_per_atom": -1.599, "band_gap_eV": 0.74, "least_direct_gap_eV": 0.74, "magnetic_order": "antiferromagnetic", "net_spin_moment_μB_per_formula_unit": 0.0, "largest_atomic_spin_moment_μB": 0.61}, "structure": {"cell": {"a": 16.18, "b": 10.553, "c": 8.87}, "sites": [["Pb", "4c", 0.1911, 0.25, 0.1119], ["Pb", "4c", 0.2748, 0.25, 0.6468], ["V", "4c", 0.4712, 0.25, 0.517], ["V", "8d", 0.1559, 0.5053, 0.4664], ["Se", "4c", 0.0513, 0.25, 0.5949], ["Se", "8d", 0.0439, 0.0157, 0.1807], ["Se", "8d", 0.1803, 0.5248, 0.8265], ["O", "4c", 0.0305, 0.25, 0.7778], ["O", "4c", 0.4244, 0.25, 0.3561], ["O", "8d", 0.0536, 0.1152, 0.0255], ["O", "8d", 0.078, 0.5985, 0.4405], ["O", "8d", 0.0971, 0.6123, 0.1088], ["O", "8d", 0.1202, 0.0905, 0.2806], ["O", "8d", 0.124, 0.1256, 0.6034], ["O", "8d", 0.2098, 0.5703, 0.6459], ["O", "8d", 0.2447, 0.6243, 0.919], ["O", "8d", 0.2521, 0.6009, 0.3646]], "relaxed_in": "LDA", "starting_structure": "a measured one from the Crystallography Open Database", "before_relaxation": {"space_group": "Pnma", "cell": {"a": 17.013, "b": 10.71, "c": 9.059}, "sites": [["Pb", "4c", 0.1918, 0.25, 0.1327], ["Pb", "4c", 0.2823, 0.25, 0.644], ["V", "4c", 0.4787, 0.25, 0.5202], ["V", "8d", 0.1573, 0.5075, 0.4729], ["Se", "4c", 0.0622, 0.25, 0.6052], ["Se", "8d", 0.0455, 0.0188, 0.1835], ["Se", "8d", 0.1869, 0.519, 0.8268], ["O", "4c", 0.0421, 0.25, 0.7823], ["O", "4c", 0.4294, 0.25, 0.3704], ["O", "8d", 0.058, 0.1164, 0.0352], ["O", "8d", 0.0869, 0.605, 0.4687], ["O", "8d", 0.0887, 0.6137, 0.1181], ["O", "8d", 0.1191, 0.0821, 0.2867], ["O", "8d", 0.1292, 0.1309, 0.6037], ["O", "8d", 0.2156, 0.5633, 0.6531], ["O", "8d", 0.2422, 0.6227, 0.9207], ["O", "8d", 0.2488, 0.6019, 0.3646]]}}, "measured": ["The calculation began from the structure of COD 4315914 (Li et al., Inorganic Chemistry, 2010, doi:10.1021/ic100462r)."], "notes_on_the_results": {"notes": ["Relaxed Pb₂(VO)₃(SeO₃)₅: space group Pnma, 112 atoms in the primitive cell, 13.52 Å³ per atom, 5.48 g/cm³", "Neighbours: Pb1 has 8 O at 2.50 to 2.85 Å [distorted PbO₈ cube; 2 more O at 3.20 Å]. Pb2 has 8 O at 2.44 to 2.80 Å [distorted PbO₈ cube]. V1 and V2 have 6 O (1 at 1.61 to 1.62 and 5 at 1.91 to 2.15 Å) [VO₆ octahedron, uneven bonds, angles 70 to 109°]. Se1, Se2 and Se3 have 3 O at 1.66 to 1.76 Å [SeO₃ trigonal pyramid]. O1 has 1 Se at 1.66 Å and 1 V at 2.06 Å (Se–O–V 164°). O2 and O4 have 1 V at 1.61 to 1.62 Å. O3, O5, O6, O7 and O8 have 1 Se at 1.71 to 1.76 Å, 1 V at 1.91 to 2.02 Å (Se–O–V 113 to 134°) and 1 Pb at 2.50 to 2.80 Å. O9 has 1 Se at 1.69 Å, 1 V at 2.15 Å (Se–O–V 99°) and 1 Pb at 2.44 Å. O10 has 1 Se at 1.75 Å, 1 V at 2.06 Å (Se–O–V 101°) and 2 Pb at 2.53 and 2.85 Å. The shortest Pb–V distance is 3.38 Å.", "Formation energy: −1.599 eV per atom, from fcc Pb (space group Fm-3m), bcc V (space group Im-3m), trigonal Se (space group P3_121) and O₂ molecules.", "Magnetism: antiferromagnetic, with no net moment. Spins are opposed in all of the V2–V2 pairs at 5.08 Å and in all at 5.16 Å. The moments within atomic spheres, whose radii are about 0.4 of each atom's shortest bond and so grow with it, are V1 ±0.61, V2 ±0.61, O2 ±0.06, O4 ±0.06 μB. A doubled cell would be over our limit of 160 atoms, so spins that are one cell apart were parallel in every start.", "This is the lowest state found from 42 collinear starts. On the structure relaxed from parallel spins, rougher runs with fewer k-points give the states these energies in meV per V, by the share of V2–V2 pairs that are opposed: this order (all at 5.08 Å, all at 5.16 Å and all at 5.38 Å), −5.7; half at 5.08 Å, half at 5.16 Å and 5/6 at 5.38 Å, −5.4; none at 5.08 Å, all at 5.16 Å and all at 5.38 Å, −5.4; all at 5.08 Å, none at 5.16 Å and 2/3 at 5.38 Å, −5.0; parallel, 0. With the full k-points, and relaxed only where that promised a gain, this state lies 5.7 meV per V below parallel spins. Relaxing this order promised next to no gain, so its structure is the one to which the parallel start relaxed. The list leaves out further states, from −4.6 up.", "Band gap (LDA): 0.74 eV, direct, at Γ. Spin–orbit coupling, which is left out, may narrow or close this gap. In our tests on 186 insulators with lead, pooled over methods from PBE and r²SCAN to hybrids and G₀W₀, it took 0.3 eV off the gap in the median, and up to 1.4."]}, "run_times": {"this_calculation": ["The learned potential PET-OMat, first guess at the structure, which DFT may not use (112 atoms): 21 s on 4 vCPUs (AMD EPYC).", "LDA single point, 47 runs (112 atoms): from 35 s (8 k-points, spin-polarised, light settings) to 7.1 min (32 k-points, spin-polarised) on 16 vCPUs, summing to 88 min.", "LDA relaxation (112 atoms, 18 k-points, spin-polarised, 9 steps): 9.3 min on 16 vCPUs (Intel Xeon).", "LDA single point with band energies, 2 runs (112 atoms, 36 k-points, spin-polarised): 29 min (bands at 30 k-points) and 33 min (bands at 80 k-points) on 16 vCPUs (Intel Xeon).", "Together these used 42 vCPU-hours."]}}